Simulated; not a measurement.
{"property": "hyperfine couplings of a paramagnetic defect, as ESR and ENDOR would see them", "host": "bixbyite Y₂O₃", "formula": "Y2O3", "defect": "Fe on a site of Y", "symbol": "Fe_Y", "charge": -2, "spin_S": "3/2", "lies_on": "site 2 of Y's 2 kinds (6 O at a mean 2.28 Å in the crystal)", "method": "Every coupling is calculated by DFT, and not measured, in the plane-wave PAW program VASP 6.6.1 (a patched build), with the tensors as in Szász, Hornos, Marsman and Gali (Phys. Rev. B 88, 075202). Each is under its method's name: the screened hybrid HSE06; DD-PBE0, an unscreened hybrid with a share of 1/ε∞ = 0.267 of exact exchange (with ε∞ from r²SCAN in our DFT code); the meta-GGA r²SCAN; or the GGA PBEsol. With less exact exchange a trapped carrier tends to spread further. The cell has 160 sites, on r²SCAN's lattice from our DFT code, with the Γ point alone, a cutoff of 400 eV and the PAW files Fe_pv, O and Y_sv. The starting structure and the spin came from an earlier search over sites, shapes and spins, in r²SCAN and HSE06 in our DFT code. HSE06 relaxed it at that spin, aiming at forces under 0.05 eV/Å. Each method was then made self-consistent at that one structure and spin, from HSE06's orbitals. The contact term includes VASP's perturbative term for the core's polarisation at Fe and O, which VASP finds with a GGA's potential in every method. It leaves out the frozen core's polarisation at Y. No zero-field splitting is given, since this method can't give one for spins on heavier atoms or on separate anions. The calculation is scalar-relativistic, with no spin–orbit coupling, and so has no g shift and no orbital term. It has no vibrations either. Nuclear spins, moments and abundances are from EasySpin's table, after Stone (IAEA INDC(NDS)-0658 and 0650).", "lab_check": "For transition-metal guests' own nuclei, the method missed its check against 28 measured couplings: HSE06's median error in a coupling's size was 39%, with 8 within 30%. DD-PBE0's was 39%, r²SCAN's 51% and PBEsol's 48%. Even the 16 d³ and d⁵ ions of V to Fe, which have little orbital moment, were all too small in size in HSE06, by 30 to 57%. The 5 d⁷ and d⁸ ions of Co, Ni and Cu, whose orbital term is left out, were all too large, by 15 to 216%. For nuclei other than transition-metal guests' own, the method passed its check against 73 measured couplings of 45 centres: HSE06's median error in a coupling's size was 7%, with 65 within 30%. DD-PBE0's was 7%, r²SCAN's 10% and PBEsol's 19%. HSE06's median error in 16 measured quadrupole couplings' sizes was 8%, and 58 of 71 centres had the point group of their source's model. Signs weren't checked, and many of the measured values were read from abstracts or from others' tables. Another 8 measured centres have no finished calculation.", "known_error": "In tests in HSE06 on a few centres, the largest coupling of the atom with the most spin changed by up to 7% in a cell twice as large (5 centres, in SiC, AlN, Si₃N₄ and HfO₂), by up to 3% with a higher cutoff and finer grids (9 centres), and by under 1% when relaxed further (10). In the first two of those tests, weaker couplings changed by up to 11% and 6%. All of those were at the Γ point. For five more centres in smaller cells of InGaZnO₄, In₂O₃ and ZnO, three of them at a mean-value point, the higher cutoff and finer grids changed none by over 4%. In narrower gaps the spin reaches further, and the errors are larger: for Se⁺ in Si, in PBEsol, 512 sites on a mesh changed the nearest Si's coupling by about 20%, and a weaker one by over a factor of two. Each PAW file was tested on a few small radicals or free ions, against all-electron X2C in PySCF in the same functional, with the coupling's operator by our own code. Each isotope below has VASP's error in a for the worst test with s-like spin, and for the worst with pure p or d spin, whose a comes from polarisation alone, where there was such a test. Those errors are percentages of the all-electron HSE06 value, and a positive one lies on the side away from zero. With p or d spin, much of r²SCAN's and PBEsol's difference from HSE06 in a is this error in the core's treatment, so b and the atoms' spins compare the functionals more fairly. The field gradients weren't tested in that way. Quadrupole couplings of B, Zn, Ga, Ge and In may be somewhat off. Searching 47 defects again, with three times the random moves, found a state that was over 0.1 eV lower at 5 of their 154 stable charges (3%), all in oxides.", "definitions": "Couplings are for H = S·A·I, with the state's whole spin S, and include the sign of the isotope's magnetic moment. The isotropic part a is the contact term. The axial part b is half of the dipolar principal value of largest size, so an axial tensor has a + 2b along its axis and a − b across it. At g = 2, 28.0 MHz splits a line by 1 mT. Vzz is the electric field gradient's principal value of largest size, and η is |Vxx − Vyy|/|Vzz|. In the methods other than HSE06, b and Vzz are from the principal values whose axes lie nearest to HSE06's. An atom's spin is the net spin, in electrons, of all the space that is nearer to it than to any other atom, so a vacancy's is shared among its neighbours. The parts by angular momentum are those within its PAW sphere, which misses much of a diffuse orbital and can take in some of a neighbour's. Places are in Å from the defect's middle. They and the axes are in the Cartesian frame of the primitive cell below. A small v is a vacancy.", "notes": ["Spin lies in the d shell of Fe. Except in high-spin d⁵ and octahedral d³, the missing orbital term can change its couplings by up to a factor of three, or even their sign."], "structure_in_HSE06": {"in_words": "One Fe lies 0.92 Å from a 6-fold site of Y, with 3 O at 1.96 to 2.14 Å.", "atoms_as_element_x_y_z_spin": ["Fe 0.00 0.00 0.00 3.23", "O 1.08 -0.38 1.59 0.03", "O -1.37 -0.73 -1.22 0.03", "O 1.07 1.69 -0.76 0.01", "O -1.93 -1.03 1.81 0.01", "Y -0.13 -2.35 -2.16 -0.07"]}, "spin_on_all_atoms_by_element": {"HSE06": {"Fe": 3.23, "O": -0.02, "Y": -0.2}, "DD-PBE0": {"Fe": 3.24, "O": -0.03, "Y": -0.21}, "r²SCAN": {"Fe": 3.13, "O": 0.04, "Y": -0.17}, "PBEsol": {"Fe": 3.02, "O": 0.12, "Y": -0.14}}, "isotopes": {"⁵⁷Fe": {"I": "1/2", "γ/2π_MHz/T": 1.379, "natural_abundance_percent": 2.119, "tests_on_radicals": {"with pure d spin": {"all_electron_a_in_HSE06_MHz": -40.0, "VASP's_error_percent": {"HSE06": -3, "r²SCAN": 23, "PBEsol": 2}}}}, "⁸⁹Y": {"I": "1/2", "γ/2π_MHz/T": -2.095, "natural_abundance_percent": 100.0, "tests_on_radicals": {"with pure d spin": "none", "with s-like spin": {"all_electron_a_in_HSE06_MHz": -782, "VASP's_error_percent": {"HSE06": 3, "r²SCAN": 4, "PBEsol": 3}}, "VASP's_error_in_b_in_HSE06_percent": 8}}, "¹⁷O": {"I": "5/2", "γ/2π_MHz/T": -5.774, "Q_barn": -0.0256, "natural_abundance_percent": 0.038, "tests_on_radicals": {"with s-like spin": {"all_electron_a_in_HSE06_MHz": -275, "VASP's_error_percent": {"HSE06": 3, "r²SCAN": 15, "PBEsol": 6}}, "with pure p spin": {"all_electron_a_in_HSE06_MHz": -58.8, "VASP's_error_percent": {"HSE06": 5, "r²SCAN": 69, "PBEsol": 19}}, "VASP's_error_in_b_in_HSE06_percent": 2}}}, "about_the_shells": "No symmetry was imposed on the runs. The approximate point group has those of the crystal's operations that keep the nearby atoms within 0.07 Å (0.2 Å in a flexible network, if its bonds match), and the main spins and their couplings within 15%, in HSE06 or on a mesh if one was run. Spins and tensors are averaged over it, since the supercell and its k-point often have less symmetry than the defect. Where they split like nuclei by more than that, the group found is too low. A shell is the nuclei of one element that lie about as far from the defect's middle and whose principal values match within about 5% of the largest, by symmetry or by chance. Its values are their mean, and its place, neighbours and axis are those of one of them. Only the defect's own atoms, those with the most spin and the most strongly coupled are given, and none that lies nearly as close to the defect's image in the next cell. The values are for one frozen structure, whose spin can be gathered on fewer atoms than ESR finds. A real centre that hops or tunnels between like distortions shows their average, and one on another of the host's sites may differ.", "approximate_point_group": "C1", "shells": [{"nucleus": "⁵⁷Fe", "count": 1, "role": "the defect's own and the one with the most spin in HSE06", "place_Å": "0.00 0.00 0.00", "neighbours": "3 O at 1.96 to 2.14 Å", "spin_on_each_atom": {"HSE06": 3.229, "DD-PBE0": 3.24, "r²SCAN": 3.135, "PBEsol": 3.017}, "spin_in_its_sphere_in_HSE06": {"s": -0.001, "p": 0.007, "d": 3.299}, "isotropic_a_MHz": {"HSE06": -36.5, "DD-PBE0": -37.1, "r²SCAN": -28.6, "PBEsol": -24.0}, "core's_part_of_a_in_HSE06_MHz": -37.5, "axial_b_MHz": {"HSE06": 6.57, "DD-PBE0": 6.68, "r²SCAN": 5.15, "PBEsol": 5.26}, "principal_values_in_HSE06_MHz": [-48.8, -37.3, -23.3]}, {"nucleus": "⁸⁹Y", "count": 2, "place_Å": "-0.13 -2.35 -2.16", "from_the_nearest_atom_with_the_most_spin_Å": 3.2, "neighbours": "6 O at 2.25 to 2.36 Å", "spin_on_each_atom": {"HSE06": -0.069, "DD-PBE0": -0.07, "r²SCAN": -0.056, "PBEsol": -0.044}, "spin_in_its_sphere_in_HSE06": {"s": -0.004, "p": -0.015, "d": -0.036, "f": -0.003}, "isotropic_a_MHz": {"HSE06": 5.73, "DD-PBE0": 5.88, "r²SCAN": 3.87, "PBEsol": 3.79}, "axial_b_MHz": {"HSE06": 0.6, "DD-PBE0": 0.62, "r²SCAN": 0.53, "PBEsol": 0.34}, "principal_values_in_HSE06_MHz": [6.93, 5.18, 5.09], "axis_of_b_in_HSE06": "0.46 0.51 0.73"}, {"nucleus": "⁸⁹Y", "count": 1, "place_Å": "2.38 0.56 -2.17", "from_the_nearest_atom_with_the_most_spin_Å": 3.27, "neighbours": "6 O at 2.23 to 2.35 Å", "spin_on_each_atom": {"HSE06": -0.063, "DD-PBE0": -0.063, "r²SCAN": -0.057, "PBEsol": -0.052}, "spin_in_its_sphere_in_HSE06": {"s": -0.004, "p": -0.009, "d": -0.036, "f": -0.002}, "isotropic_a_MHz": {"HSE06": 5.7, "DD-PBE0": 5.78, "r²SCAN": 4.32, "PBEsol": 4.7}, "axial_b_MHz": {"HSE06": 0.28, "DD-PBE0": 0.29, "r²SCAN": 0.25, "PBEsol": 0.18}, "principal_values_in_HSE06_MHz": [6.25, 5.46, 5.37], "axis_of_b_in_HSE06": "0.53 0.63 -0.56"}, {"nucleus": "¹⁷O", "count": 1, "place_Å": "1.07 1.69 -0.76", "from_the_nearest_atom_with_the_most_spin_Å": 2.14, "neighbours": "1 Fe at 2.14 Å and 3 Y at 2.22 to 2.28 Å", "spin_on_each_atom": {"HSE06": 0.014, "DD-PBE0": 0.012, "r²SCAN": 0.024, "PBEsol": 0.043}, "spin_in_its_sphere_in_HSE06": {"s": 0.001, "p": 0.011}, "isotropic_a_MHz": {"HSE06": -3.7, "DD-PBE0": -3.46, "r²SCAN": -5.96, "PBEsol": -7.08}, "core's_part_of_a_in_HSE06_MHz": 0.62, "axial_b_MHz": {"HSE06": 1.04, "DD-PBE0": 1.04, "r²SCAN": 1.17, "PBEsol": 1.4}, "principal_values_in_HSE06_MHz": [-5.22, -4.28, -1.62], "axis_of_b_in_HSE06": "-0.61 0.67 0.43", "quadrupole_coupling_eQVzz/h_MHz": {"HSE06": -1.66, "DD-PBE0": -1.64, "r²SCAN": -1.69, "PBEsol": -2.01}, "η_in_HSE06": 0.5}, {"nucleus": "¹⁷O", "count": 1, "place_Å": "1.47 -3.30 -0.86", "from_the_nearest_atom_with_the_most_spin_Å": 3.72, "neighbours": "4 Y at 2.22 to 2.29 Å", "spin_on_each_atom": {"HSE06": -0.045, "DD-PBE0": -0.047, "r²SCAN": -0.039, "PBEsol": -0.029}, "spin_in_its_sphere_in_HSE06": {"s": -0.001, "p": -0.011}, "isotropic_a_MHz": {"HSE06": 3.73, "DD-PBE0": 3.9, "r²SCAN": 3.64, "PBEsol": 1.95}, "core's_part_of_a_in_HSE06_MHz": -0.6, "axial_b_MHz": {"HSE06": 0.68, "DD-PBE0": 0.72, "r²SCAN": 0.65, "PBEsol": 0.32}, "principal_values_in_HSE06_MHz": [5.1, 3.06, 3.04], "axis_of_b_in_HSE06": "-0.31 0.93 0.22", "quadrupole_coupling_eQVzz/h_MHz": {"HSE06": 0.86, "DD-PBE0": 0.88, "r²SCAN": 0.96, "PBEsol": 0.88}, "η_in_HSE06": 0.95}, {"nucleus": "¹⁷O", "count": 1, "place_Å": "-1.93 -1.03 1.81", "from_the_nearest_atom_with_the_most_spin_Å": 2.84, "neighbours": "3 Y at 2.17 to 2.23 Å", "spin_on_each_atom": {"HSE06": 0.014, "DD-PBE0": 0.013, "r²SCAN": 0.016, "PBEsol": 0.022}, "spin_in_its_sphere_in_HSE06": {"s": 0.001, "p": 0.013}, "isotropic_a_MHz": {"HSE06": -2.14, "DD-PBE0": -2.09, "r²SCAN": -3.13, "PBEsol": -3.02}, "core's_part_of_a_in_HSE06_MHz": 0.72, "axial_b_MHz": {"HSE06": -1.26, "DD-PBE0": -1.25, "r²SCAN": -1.37, "PBEsol": -1.53}, "principal_values_in_HSE06_MHz": [-4.65, -0.9, -0.86], "axis_of_b_in_HSE06": "0.70 0.31 -0.64", "quadrupole_coupling_eQVzz/h_MHz": {"HSE06": -0.82, "DD-PBE0": -0.83, "r²SCAN": -0.81, "PBEsol": -0.77}, "η_in_HSE06": 0.59}, {"nucleus": "¹⁷O", "count": 1, "place_Å": "0.96 -0.78 -3.35", "from_the_nearest_atom_with_the_most_spin_Å": 3.57, "neighbours": "4 Y at 2.23 to 2.29 Å", "spin_on_each_atom": {"HSE06": -0.027, "DD-PBE0": -0.027, "r²SCAN": -0.022, "PBEsol": -0.017}, "spin_in_its_sphere_in_HSE06": {"s": -0.001, "p": -0.006}, "isotropic_a_MHz": {"HSE06": 2.59, "DD-PBE0": 2.7, "r²SCAN": 2.49, "PBEsol": 1.49}, "core's_part_of_a_in_HSE06_MHz": -0.33, "axial_b_MHz": {"HSE06": 0.3, "DD-PBE0": 0.33, "r²SCAN": 0.32, "PBEsol": 0.13}, "principal_values_in_HSE06_MHz": [3.2, 2.35, 2.23], "axis_of_b_in_HSE06": "0.11 -0.17 0.98", "quadrupole_coupling_eQVzz/h_MHz": {"HSE06": -0.75, "DD-PBE0": -0.76, "r²SCAN": -0.84, "PBEsol": -0.74}, "η_in_HSE06": 0.38}, {"nucleus": "¹⁷O", "count": 1, "place_Å": "3.56 -0.89 -0.85", "from_the_nearest_atom_with_the_most_spin_Å": 3.77, "neighbours": "4 Y at 2.23 to 2.30 Å", "spin_on_each_atom": {"HSE06": -0.027, "DD-PBE0": -0.028, "r²SCAN": -0.022, "PBEsol": -0.017}, "spin_in_its_sphere_in_HSE06": {"s": -0.001, "p": -0.006}, "isotropic_a_MHz": {"HSE06": 2.5, "DD-PBE0": 2.61, "r²SCAN": 2.33, "PBEsol": 1.46}, "core's_part_of_a_in_HSE06_MHz": -0.3, "axial_b_MHz": {"HSE06": 0.31, "DD-PBE0": 0.33, "r²SCAN": 0.32, "PBEsol": 0.14}, "principal_values_in_HSE06_MHz": [3.12, 2.27, 2.12], "axis_of_b_in_HSE06": "0.98 0.18 0.06", "quadrupole_coupling_eQVzz/h_MHz": {"HSE06": -0.64, "DD-PBE0": -0.65, "r²SCAN": -0.69, "PBEsol": -0.59}, "η_in_HSE06": 0.48}], "agreement_between_methods": {"about": "Each is against HSE06. The overlap is 1 − Σ|s − s′|/Σ(|s| + |s′|) over all atoms, and is 1 where their spins are the same. The counts and the mean are over the shells above that have a principal value of 5 MHz or more in HSE06, and the mean is of the changes' sizes, in the principal value whose axis lies nearest to that of HSE06's largest. DD-PBE0 has nearly HSE06's share of exact exchange in this host, so their agreement is little test.", "DD-PBE0": {"overlap_of_the_atoms'_spins": 1.0, "shells_with_the_same_sign_of_a": "5 of 5", "same_strongest_shell": true, "mean_change_in_the_largest_principal_value_percent": 3}, "r²SCAN": {"overlap_of_the_atoms'_spins": 0.97, "shells_with_the_same_sign_of_a": "5 of 5", "same_strongest_shell": true, "mean_change_in_the_largest_principal_value_percent": 24}, "PBEsol": {"overlap_of_the_atoms'_spins": 0.94, "shells_with_the_same_sign_of_a": "5 of 5", "same_strongest_shell": true, "mean_change_in_the_largest_principal_value_percent": 42}}, "host_crystal": {"space_group": "Ia-3", "primitive_cell_Å": ["5.3045 5.3045 5.3045", "5.3045 -5.3045 -5.3045", "-5.3045 5.3045 -5.3045"], "supercell_matrix": [[-1, 1, 0], [0, -1, 1], [1, 2, 1]], "nearest_image_Å": 15}, "run_times": ["a rough start in PBEsol or PBEsol+U, an HSE06 relaxation, and the couplings in HSE06 and then in the three other methods, in VASP (160 atoms): 8,139 s on 32 vCPUs (Intel Xeon)."]}